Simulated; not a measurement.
{"fragment": "H2", "formula": "H2", "covered_by": "Ta*, 22 in the cell, or 15.8 a nm²", "face": "Al₃Ta(110)", "about": "Part of a network of reactions for the thermal atomic layer deposition of Al3Ta on itself. The slab was cut from the crystal at rev-vdW-DF2's lattice (a = 3.846, c = 8.550 Å), and is 8.1 Å thick, with its lowest 57% of atoms held and Al outermost. In rev-vdW-DF2 it had the lowest surface energy of 23 endings of 9 low-index faces that aren't polar, each in its smallest cell, at chemical potentials midway between those of the film's equilibria with its two neighbouring solids. In rev-vdW-DF2's tests of this slab with Cl, CO and an adatom, a finer k-mesh than the energies' moved an energy of adsorption by up to 0.01 eV (0.7%), a wider cell (where the site was the same) by 0.01 eV (0.6%), and more held layers by 0.04 eV (2.3%), where the percentages are of those energies' mean size.", "method": "Plane-wave PAW DFT in our DFT code. rev-vdW-DF2 made the structures and vibrations, from starts that learned potentials proposed, and r²SCAN+rVV10, optB88-vdW and RPBE are single points on those structures. optB88-vdW is close kin to rev-vdW-DF2, so their agreement shows little. RPBE has no dispersion, so it binds large fragments too weakly, to the slab and to each other. A star marks what is adsorbed. Energies are electronic, with no zero-point energy unless they say so. PET-MAD ran with D3 dispersion. The slab is Al66Ta18, with its lowest 48 atoms held, in a cell of 1.40 nm² by 27.5 Å, with a dipole correction. Its k-mesh is 2×2 shifted for structures and 3×3 for energies, which are extrapolated from a Gaussian smearing of 0.2 eV. Each energy had a search for lower electronic states. rev-vdW-DF2's also tested for a magnet, and the other methods have spin only where it found one. In a bond or a structure the slab's atoms are marked (s) and the layer's (l), and z is from the slab's highest atom under the layer alone. Atoms count as bonded within 1.22 times the sum of their covalent radii plus 0.1 Å, and hollows of different stacking aren't told apart. Wavenumbers are with the slab held still, so by the reduced mass the stretch of a bond to one of its atoms is too low, by up to about half where that atom is much the lighter. The layer is held still too, so the stretch of a heavy atom's bond to one of its light atoms can be several times too low. The layer serves as the surface. Its atoms stay near their places in the lowest arrangement found in which all touch the slab, and none of the slab's moves by over about 1.8 Å. Each energy is taken against that layer alone. Whatever the equation names is added to the whole layer. Whether such a layer would form, or last at a process's temperature, isn't tested here.", "the_layer_alone_in_rev-vdW-DF2": {"copies_by_their_bonds": {"Ta to 1 Al": 10, "Ta to 5 Al": 6, "Ta to 4 Al and 1 Ta": 6}, "contacts_of_bonding_length_between_copies": {"Ta–Ta": 61}}, "known_errors": ["Against 9 binding energies of H, O and small molecules on Ru, Rh and Ir, derived from measurements, the mean absolute error was 0.33 eV (29% of the mean size) in rev-vdW-DF2, 0.49 (43%) in r²SCAN+rVV10, 0.33 (29%) in optB88-vdW and 0.29 (25%) in RPBE. In rev-vdW-DF2, all of them were too strong. RPBE's error is mostly that of NH₃ and two alkanes, which it binds too weakly or not at all. In rev-vdW-DF2, 7 differences between them of over 0.2 eV (0.61 on average) were 25% off, and 100% had the right sign. So rev-vdW-DF2 missed our pass mark (0.2 eV and 25%, with differences under 50% off and 85% right in sign). Trends between faces are barely tested. No measured case had a halogen, a precursor or a large ligand, or was on Mo or a compound.", "That check is of clean faces. Among spectators only two values were checked, water's binding among O on Ru and CO's barrier to burning among O on Rh (with 0.44 of a layer, against the measured 0.5), and the mean absolute error was 0.18 eV (20% of the mean size) in rev-vdW-DF2, 0.33 (37%) in r²SCAN+rVV10, 0.18 (21%) in optB88-vdW and 0.27 (30%) in RPBE. These are too few for a pass.", "A lower arrangement may exist. A fragment that is no step's reactant has seldom had such a start.", "Of 161 random states and tops on covered faces, a search twice as long from another seed found one lower by over 0.1 eV for 29 (18%), by 1.12 eV at most, and only a higher one for 25. It found one for 1 of the 2 that had none.", "In 14 random cases with no spin in the narrower cells, VASP's r²SCAN+rVV10 gave the saddles' heights over their two ends within 0.008 eV of this program's on average (1.0% of their mean size), and 0.04 eV at worst."], "search": "The learned potential PET-MAD relaxed 40 starts, and then 16 changes to the lowest. The starts brought the free molecule down onto the layer, and as that could bond its centre to the surface, 24 more were docked. Another learned potential relaxed the lowest again, with more starts. DFT relaxed 4 of the proposed structures.", "reaction": "H2(g) → H2*", "its_energy_eV": {"covered": {"rev-vdW-DF2": -0.39, "r²SCAN+rVV10": -0.48, "optB88-vdW": -0.38, "RPBE": -0.21, "range": "0.27 eV, 74% of their mean size (0.10 eV without RPBE)", "signs": "agree"}, "clean": {"rev-vdW-DF2": -0.06, "r²SCAN+rVV10": -0.05, "optB88-vdW": -0.07, "RPBE": 0.01}}, "rise_from_the_clean_face_eV": {"rev-vdW-DF2": -0.34, "r²SCAN+rVV10": -0.42, "optB88-vdW": -0.31, "RPBE": -0.22, "range": "0.20 eV, 62% of their mean size (0.11 eV without RPBE)", "signs": "agree"}, "in_rev-vdW-DF2": {"bonded": "H to 1 Ta (×2)", "bonded_on_the_clean_face": "no bond to the slab", "bonds_to_the_slab_Å": {"H1–Ta(l)": [2.08], "H2–Ta(l)": [2.07]}, "own_bonds_Å": {"H1–H2": 0.81}, "bader_charge_e": -0.12, "bader_charges_e": {"H1": -0.1, "H2": -0.02}, "work_function_eV": {"the_layer_alone": 4.0, "with_it": 3.96}, "wavenumbers_cm-1": "168 202 429 708 1224 3227", "structure_Å": "H1 0.00 0.00 4.67; H2 0.38 0.62 4.31; Ta(l) -0.71 -0.14 2.72"}, "notes": ["H2* is bound differently on the clean face (no bond to the slab), so the two faces' values are of unlike states."], "doubts": ["Some of these results are doubtful; see the notes after them."], "notes_on_the_results": {"doubts": ["In rev-vdW-DF2 2 of 4 starts of H2* didn't stay as they were. The lowest of those became 2 H*, 1.79 eV below the given state, which may be short-lived.", "On PET-MAD 38 of 40 starts of H2* broke up, so it may split as it lands. Its state is only the lowest that stayed whole."]}, "run_times": ["a search for a fragment's layers with the learned potential PET-MAD (114 atoms): 4,065 s on 16 vCPUs (AMD EPYC).", "anneals by molecular dynamics, and relaxations with a learned potential, and not DFT (106 atoms): 94 s on one shared H100.", "relaxations with a learned potential, and not DFT, 2 runs (106 to 108 atoms): 1 to 7 s each on one shared H100.", "rev-vdW-DF2 relaxation of a slab in our DFT code, 9 runs (106 to 108 atoms): 104 to 687 s each on 16 vCPUs (AMD EPYC).", "rev-vdW-DF2 single point on a slab in our DFT code, with a search for lower electronic states, 4 runs (106 to 108 atoms): 93 to 836 s each on 16 vCPUs (AMD EPYC, Intel Xeon).", "a search for a fragment's poses with the learned potential PET-MAD (108 atoms): 774 s on 16 vCPUs (Intel Xeon).", "r²SCAN+rVV10 single point on a slab in our DFT code, with a search for lower electronic states, 2 runs (106 to 108 atoms): 306 to 610 s each on 16 vCPUs (AMD EPYC, Intel Xeon).", "optB88-vdW single point on a slab in our DFT code, with a search for lower electronic states, 2 runs (106 to 108 atoms): 158 to 292 s each on 16 vCPUs (AMD EPYC, Intel Xeon).", "RPBE single point on a slab in our DFT code, with a search for lower electronic states, 2 runs (106 to 108 atoms): 80 to 88 s each on 16 vCPUs (AMD EPYC, Intel Xeon).", "rev-vdW-DF2 force constants of an adsorbate by finite differences in our DFT code (108 atoms): 496 s on 16 vCPUs (Intel Xeon)."]}